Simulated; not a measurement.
{"formula": "Sc5RuIn2", "space_group": "Pbam", "property": "electric field gradients and quadrupole couplings", "method": {"name": "r²SCAN", "program": "dft", "known_error": "In our tests on 74 crystals, 83 quadrupole couplings of various elements lay typically 10% from the measured ones, and within 25% four times in five, though small ones can be far off."}, "notes": ["The gradients are for atoms at rest. Vzz is the tensor's principal value of largest size. A coupling is the size of eQVzz/h, for the isotope's tabulated quadrupole moment Q (Stone, IAEA, INDC(NDS)-0833, 2021). A site's number counts its element's sites in the structure's order.", "Spin–orbit coupling is left out, which can move the gradients at and beside In. In our tests it moved some heavy elements' by next to nothing, and Bi's in Bi₂Se₃ by over half."], "caution": "Some of these results are doubtful; see the notes after them.", "values": {"sites": {"Sc1": {"Vzz_1e21_V_per_m2": 1.22, "asymmetry": 0.57, "isotope": "45Sc", "quadrupole_coupling_size_MHz": 6.51, "highest_NQR_line_MHz": 1.35}, "Sc2": {"Vzz_1e21_V_per_m2": -1.27, "asymmetry": 0.66, "isotope": "45Sc", "quadrupole_coupling_size_MHz": 6.74, "highest_NQR_line_MHz": 1.38}, "Sc3": {"Vzz_1e21_V_per_m2": 2.0, "asymmetry": 0.97, "isotope": "45Sc", "quadrupole_coupling_size_MHz": 10.7, "highest_NQR_line_MHz": 2.06}, "Ru": {"Vzz_1e21_V_per_m2": -9.85, "asymmetry": 0.48, "isotope": "101Ru", "quadrupole_coupling_size_MHz": 110, "highest_NQR_line_MHz": 31.6}, "In": {"Vzz_1e21_V_per_m2": 12.1, "asymmetry": 0.21, "Vzz_axis": "at 75° to its shortest bond (to Sc)", "isotope": "115In", "quadrupole_coupling_size_MHz": 227, "highest_NQR_line_MHz": 37.6}}}, "structure": {"cell": {"a": 6.234, "b": 11.776, "c": 4.685}, "sites": [["Sc", "2a", 0, 0, 0], ["Sc", "4g", 0.1099, 0.2822, 0], ["Sc", "4h", 0.167, 0.5943, 0.5], ["Ru", "2c", 0, 0.5, 0], ["In", "4h", 0.1339, 0.8503, 0.5]], "relaxed_in": "r²SCAN", "starting_structure": "a guess, made by putting other elements into a known structure and scaling its cell"}, "ground_state": {"method": "r²SCAN", "program": "dft", "energy_above_hull_meV_per_atom": 53, "magnetic_order": "none"}, "notes_on_the_results": {"notes": ["By Löwdin's projections, In's p orbital along the axis of Vzz holds 0.89 electrons, and the two across it 1.01 each on average. These counts move charge from anions to cations, so they compare only between sites with like neighbours, and to about 0.03 electron. In our tests an imbalance of under 0.2 electron followed the gradient poorly.", "At Sc1, Sc2, Sc3 and Ru, a coarser mesh of k-points may change the gradient by up to a quarter, or by 0.04 × 10²¹ V/m² where it is small.", "Where the asymmetry is near 1, Vzz's sign and axis say little.", "The remaining notes are on the crystal's structure and ground state.", "The crystal's relaxation moved far from the starting structure."]}, "run_times": {"this_property": ["r²SCAN single point with electric field gradients, 2 runs (16 atoms): 13 s (252 k-points) and 49 s (560 k-points) on 16 vCPUs (Intel Xeon).", "r²SCAN single point (16 atoms, 252 k-points): 33 s on 16 vCPUs (Intel Xeon).", "Together these used 25 vCPU-minutes."]}}